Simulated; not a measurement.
{"material": "amorphous Si₅₃Al₄₇ oxide", "family": "silicate glasses and oxynitrides", "design": {"base": "Si", "second": "Al", "second_percent": 47, "third": null, "third_percent": 0, "fourth": null, "fourth_percent": 0, "nitrogen": 0}, "nominal_atomic_percent": {"Al": 17.0, "O": 63.83, "Si": 19.17}, "method": "One cell of this glass, which learned potentials quenched from the melt and DFT then relaxed. One cell's values scatter about the glass's. Springs kept the hot anions from pairing. So fast a quench leaves more disorder than a real glass has, and the composition may really crystallise or unmix. VASP then calculated the cells in r²SCAN+rVV10 at one k-point, without spin. A cell counts as relaxed if no force is over 0.15 eV/Å. A learned potential proposes how the ions follow a strain or a field, and directions in which it slides are pinned. That can leave one cell's modulus a fifth too high. The moduli are Voigt's averages, an upper bound. Neighbours are counted within 1.32 times the cation's usual distance to its three nearest anions, and their means are over the cations. The mean bond length averages each kind of bond's median. The formation energy is from the elements' crystals and molecules, whose runs had their own cutoff and k-meshes, with no correction. The electrons' responses are plain r²SCAN's. The spectrum is of independent electrons on a finer mesh, with the empty bands raised by HSE06's shift. Tauc's line is fitted where α is 30,000 to 200,000 per cm, and no gap is given where it ends well below the cells' lowest transitions. The index is at 633 nm, from ε∞ in a finite field, with that spectrum's dispersion.", "check_against_measurements": {"summary": "Against measurements on dense films and bulk glasses of oxides and oxynitrides, this method's mean error, and its root-mean-square error in a change, were: density 1% low and 5% (45 cases); Young's modulus 18% low and 21% (29 cases); index 1% high and 3% (34 cases); dielectric constant κ 3% low and 37% (76 cases); Tauc gap 13% low and 23% (31 cases, and 1 with no value). Over amorphous materials of all sorts, they were 1% high and 2% for 50 bond lengths, and 1% high and 13% for 53 coordination numbers. No formation energy or thermal conductivity was compared.", "properties": {"density": {"bar": "met", "least_change_taken_as_resolved": "12%"}, "Young's modulus": {"bar": "missed, with an error in a change of 21% (23% among films), against a bar of 11% and 64% for predicting no change", "least_change_taken_as_resolved": "26%"}, "refractive index": {"bar": "missed, with an error in a change of 4.1% among films, against a bar of 3.5% and 19% for predicting no change", "least_change_taken_as_resolved": "7%"}, "dielectric constant κ": {"bar": "missed, with an error in a change of 37% (45% among films), against a bar of 15% and 90% for predicting no change", "least_change_taken_as_resolved": "57%"}, "Tauc gap": {"bar": "missed, with an error in a change of 23%, against a bar of 9% and 39% for predicting no change", "least_change_taken_as_resolved": "26%"}, "mean bond length": {"bar": "missed, with an error in a change of 2.7% among films, against a bar of 2% and 22% for predicting no change", "least_change_taken_as_resolved": "4%"}, "mean coordination number": {"bar": "missed, with an error in a change of 13% (15% among films), against a bar of 10% and 69% for predicting no change", "least_change_taken_as_resolved": "17%"}}}, "atoms_in_the_cell": {"Al": 16, "O": 62, "Si": 19}, "density_g_per_cm3": 2.515, "youngs_modulus_gpa": 72.193, "mean_coordination": 4.2, "mean_bond_length_angstrom": 1.707, "formation_energy_ev_per_atom": -3.024, "static_dielectric_constant": 5.395, "refractive_index": 1.536, "tauc_gap_ev": 6.262, "bulk_modulus_gpa": 50.192, "shear_modulus_gpa": 28.642, "electronic_dielectric_constant": 2.331, "hse06_gap_between_levels_at_gamma_ev": 5.811, "failures": [], "structure_from_the_learned_potential": {"cubic_cell_side_angstrom": 10.914, "positions_angstrom": {"Al": [[1.777, 3.787, 5.617], [2.492, 10.595, 1.797], [3.722, 2.736, 1.134], [6.212, 3.809, 10.896], [1.037, 3.475, 2.847], [4.71, 8.302, 2.205], [3.917, 6.857, 7.89], [8.254, 7.196, 3.669], [3.212, 8.95, 6.498], [7.929, 9.63, 4.717], [1.602, 0.475, 4.792], [5.719, 7.898, 5.249], [4.205, 5.695, 1.178], [7.354, 6.036, 0.969], [8.855, 3.492, 10.221], [3.674, 2.34, 4.161]], "O": [[9.847, 3.999, 8.926], [1.198, 7.133, 2.935], [7.947, 9.95, 0.34], [3.019, 1.129, 1.093], [3.101, 4.504, 0.56], [0.094, 6.191, 8.035], [8.091, 2.047, 7.205], [4.082, 9.939, 2.577], [3.412, 7.235, 1.581], [3.351, 9.035, 4.794], [5.601, 3.031, 1.549], [5.546, 8.331, 0.716], [2.813, 3.013, 2.753], [5.308, 1.798, 3.747], [6.178, 3.865, 6.839], [3.639, 9.534, 10.122], [3.694, 3.672, 5.446], [2.301, 7.662, 7.433], [0.677, 4.294, 1.343], [7.908, 4.479, 0.428], [5.562, 1.725, 8.065], [5.325, 7.417, 3.571], [9.587, 0.413, 2.149], [1.376, 10.351, 6.162], [7.888, 10.542, 6.18], [10.443, 2.647, 2.959], [8.39, 7.362, 0.677], [1.072, 4.774, 4.222], [1.35, 6.593, 0.297], [4.394, 7.152, 9.498], [4.711, 2.921, 10.323], [5.82, 9.773, 4.67], [9.759, 6.387, 3.817], [3.398, 0.584, 4.565], [7.529, 7.871, 5.154], [3.366, 1.07, 9.338], [1.085, 10.701, 3.181], [9.345, 2.297, 0.433], [5.732, 5.535, 0.338], [9.698, 9.84, 4.317], [8.05, 0.024, 8.836], [5.474, 5.809, 5.279], [7.19, 3.288, 9.356], [1.342, 10.372, 8.811], [7.179, 6.09, 2.769], [7.823, 2.174, 2.667], [7.845, 8.781, 2.832], [1.621, 2.229, 4.852], [4.718, 7.896, 6.7], [4.502, 5.169, 2.78], [1.374, 4.521, 9.6], [3.975, 5.231, 7.398], [0.976, 3.955, 7.087], [10.142, 8.983, 1.786], [5.931, 0.577, 10.368], [3.669, 10.178, 7.572], [6.214, 9.132, 9.331], [10.157, 0.395, 7.397], [10.772, 8.693, 7.425], [1.784, 9.147, 1.184], [0.735, 6.966, 5.55], [6.468, 4.067, 3.912]], "Si": [[0.303, 4.607, 8.387], [4.89, 1.519, 9.522], [4.87, 4.595, 6.245], [4.322, 10.187, 4.205], [6.791, 2.749, 7.831], [4.936, 8.523, 10.137], [7.064, 10.368, 9.96], [8.563, 8.822, 1.322], [0.41, 6.33, 4.098], [0.685, 7.345, 7.118], [6.368, 2.748, 2.997], [2.963, 10.476, 8.967], [9.319, 1.996, 2.016], [1.783, 7.594, 1.494], [0.415, 10.222, 7.476], [8.525, 0.472, 7.351], [1.541, 4.967, 0.208], [5.784, 5.568, 3.626], [10.385, 10.177, 2.903]]}}, "structure_relaxed_by_dft": {"cubic_cell_side_angstrom": 10.892, "positions_angstrom": {"Al": [[1.771, 3.77, 5.609], [2.5, 10.579, 1.789], [3.718, 2.74, 1.133], [6.207, 3.799, 10.871], [1.038, 3.472, 2.838], [4.715, 8.295, 2.198], [3.883, 6.856, 7.882], [8.241, 7.172, 3.657], [3.172, 8.953, 6.48], [7.915, 9.595, 4.703], [1.605, 0.455, 4.792], [5.704, 7.867, 5.259], [4.203, 5.69, 1.158], [7.355, 6.016, 0.962], [8.841, 3.457, 10.212], [3.656, 2.331, 4.16]], "O": [[9.822, 3.968, 8.915], [1.226, 7.118, 2.936], [7.942, 9.94, 0.328], [3.028, 1.131, 1.082], [3.093, 4.496, 0.556], [0.073, 6.174, 8.031], [8.072, 2.059, 7.164], [4.084, 9.925, 2.57], [3.422, 7.233, 1.562], [3.344, 9.008, 4.775], [5.591, 3.032, 1.548], [5.556, 8.326, 0.714], [2.805, 3.009, 2.748], [5.293, 1.799, 3.75], [6.163, 3.889, 6.841], [3.642, 9.534, 10.116], [3.683, 3.667, 5.434], [2.273, 7.658, 7.426], [0.665, 4.292, 1.342], [7.907, 4.457, 0.435], [5.541, 1.728, 8.032], [5.314, 7.402, 3.566], [9.549, 0.394, 2.196], [1.397, 10.293, 6.159], [7.88, 10.537, 6.143], [10.435, 2.631, 2.966], [8.377, 7.347, 0.664], [1.075, 4.759, 4.214], [1.347, 6.586, 0.291], [4.372, 7.142, 9.49], [4.703, 2.93, 10.298], [5.821, 9.748, 4.662], [9.748, 6.369, 3.781], [3.396, 0.576, 4.565], [7.514, 7.843, 5.141], [3.344, 1.088, 9.31], [1.092, 10.669, 3.183], [9.329, 2.257, 0.442], [5.733, 5.526, 0.33], [9.7, 9.767, 4.331], [8.044, 0.036, 8.802], [5.451, 5.812, 5.274], [7.182, 3.262, 9.342], [1.336, 10.346, 8.8], [7.163, 6.077, 2.755], [7.81, 2.176, 2.679], [7.832, 8.767, 2.824], [1.627, 2.206, 4.86], [4.684, 7.888, 6.692], [4.479, 5.165, 2.764], [1.371, 4.508, 9.579], [3.936, 5.229, 7.386], [0.961, 3.941, 7.068], [10.133, 8.958, 1.779], [5.924, 0.586, 10.339], [3.67, 10.161, 7.564], [6.203, 9.119, 9.292], [10.149, 0.413, 7.36], [10.719, 8.678, 7.417], [1.783, 9.139, 1.18], [0.723, 6.956, 5.543], [6.444, 4.073, 3.914]], "Si": [[0.293, 4.588, 8.371], [4.873, 1.527, 9.497], [4.845, 4.597, 6.24], [4.323, 10.164, 4.2], [6.776, 2.751, 7.809], [4.933, 8.513, 10.117], [7.057, 10.355, 9.925], [8.552, 8.808, 1.309], [0.419, 6.315, 4.088], [0.66, 7.33, 7.113], [6.354, 2.748, 3.0], [2.956, 10.463, 8.955], [9.303, 1.978, 2.031], [1.793, 7.586, 1.487], [0.408, 10.198, 7.467], [8.515, 0.487, 7.316], [1.534, 4.96, 0.206], [5.757, 5.575, 3.616], [10.375, 10.134, 2.916]]}}, "run_times": ["melt and quench on the learned potential PET-MAD-S 1.6, 6 runs (97 to 102 atoms): 3,425 to 6,563 s each on 4 vCPUs (AMD EPYC, Intel Xeon).", "r²SCAN+rVV10 relaxation in VASP, 6 runs (97 to 102 atoms): 187 to 408 s each on 16 vCPUs (AMD EPYC, Intel Xeon).", "r²SCAN response to a field in VASP, 4 runs (97 to 102 atoms): 554 to 1,628 s each on 16 vCPUs (AMD EPYC, Intel Xeon).", "r²SCAN+rVV10 force constants in VASP, 4 runs (97 to 102 atoms): 451 to 645 s each on 16 vCPUs (AMD EPYC, Intel Xeon).", "r²SCAN+rVV10 elastic constants in VASP, 6 runs (97 to 102 atoms): 602 to 938 s each on 16 vCPUs (AMD EPYC, Intel Xeon).", "HSE06 levels in VASP, 4 runs (97 to 102 atoms): 114 to 128 s each on 16 vCPUs (AMD EPYC, Intel Xeon).", "r²SCAN optical spectrum in VASP, 4 runs (97 to 102 atoms): 346 to 693 s each on 16 vCPUs (AMD EPYC, Intel Xeon).", "r²SCAN response to a field in VASP (again, by damped steps, as the Born charges had missed their sum rule), 3 runs (97 to 102 atoms): 1,626 to 2,547 s each on 16 vCPUs (AMD EPYC)."]}